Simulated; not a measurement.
{"formula": "Pd3Ag3Au2", "space_group": "Immm", "property": "plasma frequency and Fermi velocity", "method": {"name": "r²SCAN", "program": "The DFT code and BoltzTraP2 26.3.1", "known_error": "In our tests on 28 metals, its plasma frequencies missed the measured ones by 13% in the median and were mostly too high, most of all in the magnets Fe and FeSn, at 1.7 and 2.6 times the measured."}, "notes": ["BoltzTraP2 interpolated the bands from 5117 irreducible k-points. The sums over the Fermi surface are at 300 K, without spin–orbit coupling. The plasma frequency is Drude's, unscreened. All electrons are taken to have one mean free path λ, which isn't calculated. Correlations that make electrons heavier are left out."], "caution": "The crystal's structure or ground state is in some doubt; see the notes after the results.", "structure": {"cell": {"a": 3.986, "b": 4.088, "c": 16.072}, "sites": [["Pd", "2a", 0, 0, 0], ["Pd", "4j", 0.5, 0, 0.3755], ["Ag", "2c", 0.5, 0.5, 0], ["Ag", "4j", 0.5, 0, 0.1223], ["Au", "4i", 0, 0, 0.2501]], "relaxed_in": "r²SCAN", "starting_structure": "a calculated one from the Alexandria database"}, "values": {"plasma_frequency_eV": 5.55, "rms_fermi_velocity_1e5_m_per_s": 9.01, "resistivity_times_mean_free_path_1e-16_ohm_m2": 15.1, "lowest_plasma_frequency_eV": 5.15, "highest_plasma_frequency_eV": 6.23, "resistivity_times_mean_free_path_along_best_axis_1e-16_ohm_m2": 12.1, "resistivity_times_mean_free_path_along_worst_axis_1e-16_ohm_m2": 18.1}, "ground_state": {"method": "r²SCAN", "program": "dft", "energy_above_hull_meV_per_atom": 16, "magnetic_order": "none"}, "notes_on_the_results": {"notes": ["The plasma frequency is 6.23 eV along a, 5.19 along c and 5.15 along b, with a root mean square of 5.55. On their own k-mesh, these sums have 0.24 states per eV and atom at the Fermi level.", "The resistivity times λ is 12.1 × 10⁻¹⁶ Ω m² along a, 16.6 along c and 18.1 along b, with a harmonic mean of 15.1.", "The remaining notes are on the crystal's structure and ground state.", "The crystal lies 16 meV per atom above another structure of this formula, one from Alexandria in space group Pmmm."]}, "run_times": {"this_property": ["r²SCAN single point with band energies (8 atoms, 392 k-points, bands at 98 k-points): 11 s on 4 vCPUs (AMD EPYC).", "r²SCAN single point with band energies, 13 runs (8 atoms, 392 k-points): from 8 s (bands at 320 k-points) to 21 s (bands at 867 k-points) on 16 vCPUs, summing to 3.1 min.", "BoltzTraP2, band interpolation and Boltzmann transport, 4 runs (8 atoms): from 9 s (4 bands, 98 irreducible k-points) to 30 s (5 bands, 1,734 irreducible k-points) on 4 vCPUs (AMD EPYC), summing to 60 s.", "BoltzTraP2, band interpolation and Boltzmann transport (8 atoms, 5 bands, 5,117 irreducible k-points): 1.7 min on 32 vCPUs (AMD EPYC).", "Together these used 1.8 vCPU-hours."]}}